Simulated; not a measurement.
{"fragment": "CHCCO", "formula": "C3HO", "face": "Cu(111)", "about": "Part of a network of reactions for the thermal atomic layer deposition of Cu on itself. The slab was cut from the crystal at rev-vdW-DF2's lattice (a = 3.608 Å), and is 6.2 Å thick, with its lowest 50% of atoms held. In rev-vdW-DF2's tests of this slab with Cl, CO and an adatom, a finer k-mesh than the energies' moved an energy of adsorption by up to 0.02 eV (1.4%), a wider cell (where the site was the same) by 0.03 eV (2.2%), and more held layers by 0.04 eV (3.0%), where the percentages are of those energies' mean size.", "method": "Plane-wave PAW DFT. rev-vdW-DF2 made the structures and vibrations, from starts that learned potentials proposed, and r²SCAN+rVV10, optB88-vdW and RPBE are single points on those structures. optB88-vdW is close kin to rev-vdW-DF2, so their agreement shows little, and RPBE has no dispersion, so it binds large fragments too weakly. A star marks what is adsorbed. Each fragment is alone in its cell on a clean face, where a film that grows is crowded and rough. Energies are electronic, with no zero-point energy unless they say so. The slab is Cu64, with its lowest 32 atoms held, in a cell of 0.90 nm² by 25 Å, with a dipole correction. Its k-mesh is 2×2 shifted for structures and 4×4 shifted for energies, which are extrapolated from a Gaussian smearing of 0.2 eV. Each energy had a search for lower electronic states. rev-vdW-DF2's also tested for a magnet, and the other methods have spin only where it found one. Free molecules and solids were relaxed in rev-vdW-DF2 too, in cells and meshes of their own, and each method has one cutoff for them and the slab. Atoms count as bonded within 1.22 times the sum of their covalent radii plus 0.1 Å, and hollows of different stacking aren't told apart. Wavenumbers are with the slab held still, so by the reduced mass the stretch of a bond to one of its atoms is too low, by up to about half where that atom is much the lighter.", "search": "The learned potential PET-MAD relaxed 112 starts, which were made by docking it at random sites. It then tried 64 changes to the lowest. Another learned potential relaxed 144 more starts. DFT relaxed 3 of the proposed structures.", "known_errors": ["Against 9 binding energies of H, O and small molecules on Ru, Rh and Ir, derived from measurements, the mean absolute error was 0.33 eV (29% of the mean size) in rev-vdW-DF2, 0.49 (43%) in r²SCAN+rVV10, 0.33 (29%) in optB88-vdW and 0.29 (25%) in RPBE. In rev-vdW-DF2, all of them were too strong. RPBE's error is mostly that of NH₃ and two alkanes, which it binds too weakly or not at all. In rev-vdW-DF2, 7 differences between them of over 0.2 eV (0.61 on average) were 25% off, and 100% had the right sign. So rev-vdW-DF2 missed our pass mark (0.2 eV and 25%, with differences under 50% off and 85% right in sign). Trends between faces are barely tested. No measured case had a halogen, a precursor or a large ligand, or was on Mo or a compound.", "A random 75 early fragments were searched again, about three times as hard and from another seed. In rev-vdW-DF2 that found a state over 0.1 eV lower (3% of a mean formation energy) in 6 of them, by at most 0.8 eV. The larger ones among them had had about 50 to 65 starts on PET-MAD, where later ones have 112."], "first_starts_that_became_something_else_on_PET-MAD": {"CHC* + CO*": 1}, "formation_energy_eV": {"reaction": "3 CH4(g) + H2O(g) → CHCCO* + 6.5 H2(g)", "rev-vdW-DF2": 5.72, "r²SCAN+rVV10": 6.03, "optB88-vdW": 5.69, "RPBE": 6.71, "range": "1.02 eV, 17% of their mean size (0.34 eV without RPBE)", "signs": "agree"}, "in_rev-vdW-DF2": {"bonded": "C to 3 Cu (×2)", "bonds_to_the_slab_Å": {"C1–Cu(s)": [1.99, 2.07, 2.1], "C3–Cu(s)": [2.08, 2.15, 2.18]}, "own_bonds_Å": {"C1–H2": 1.1, "C1–C3": 1.43, "C3–C4": 1.33, "C4–O5": 1.17}, "bader_charge_e": -0.63, "bader_charges_e": {"C1": -0.36, "H2": 0.07, "C3": -0.16, "C4": 0.87, "O5": -1.05}, "work_function_eV": {"clean": 5.02, "with_it": 4.78}, "d_band_centre_of_the_bonded_atoms_when_clean_eV": -2.44, "largest_move_of_a_slab_atom_Å": 0.18, "wavenumbers_cm-1": "43 74 168 224 251 265 435 499 574 727 896 1086 1307 2062 2984", "poses_and_their_eV_above_it_on_the_structures_mesh": [["C to 3 Cu (×2)", 0.0], ["C to 1 Cu; O to 1 Cu", 1.21]], "structure_Å": "C1 0.00 0.00 1.45; H2 0.48 0.27 2.40; C3 -1.26 -0.68 1.55; C4 -1.95 -1.05 2.63; O5 -2.61 -1.40 3.53; Cu(s) 0.10 -1.56 0.08; Cu(s) -1.33 0.90 0.10; Cu(s) 1.23 0.74 0.06; Cu(s) -2.50 -1.43 0.06"}, "run_times": ["a search for a fragment's poses with the learned potential PET-MAD (69 atoms): 366 s on 16 vCPUs (AMD EPYC).", "relaxations with a learned potential, and not DFT (69 atoms): 33 s on one shared H100.", "rev-vdW-DF2 relaxation of a slab, 4 runs (64 to 69 atoms): 33 to 115 s each on 16 vCPUs (AMD EPYC).", "rev-vdW-DF2 single point on a slab, with a search for lower electronic states, 3 runs (64 to 69 atoms): 22 to 351 s each on 16 vCPUs (AMD EPYC).", "r²SCAN+rVV10 single point on a slab, with a search for lower electronic states, 2 runs (64 to 69 atoms): 210 to 259 s each on 16 vCPUs (AMD EPYC, Intel Xeon).", "optB88-vdW single point on a slab, with a search for lower electronic states, 2 runs (64 to 69 atoms): 73 to 254 s each on 16 vCPUs (Intel Xeon).", "RPBE single point on a slab, with a search for lower electronic states, 2 runs (64 to 69 atoms): 50 to 213 s each on 16 vCPUs (AMD EPYC, Intel Xeon).", "rev-vdW-DF2 force constants of an adsorbate by finite differences in the DFT code (69 atoms): 472 s on 16 vCPUs (AMD EPYC)."]}